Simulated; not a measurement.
{"film": "amorphous In–Ga–Zn oxide (In:Ga:Zn = 5:1:6)", "defect": "an oxygen vacancy", "method": "Plane-wave PAW DFT in VASP 6.6.1, with the potentials In_d, Ga_d_GW, Zn, O and H, at 450 eV, in a periodic amorphous cell of about 72 metal atoms, made self-consistent at the one k-point (¼, ¼, ¼). Each run begins with a rough one in PBEsol, which in a charged cell gives a BRMIX warning, as it starts from neutral atoms. Every run is a single point at a structure that r²SCAN relaxed in our DFT code, in a cell that a learned potential had quenched. A defect's structure is a minimum from a search about one site. It needn't be the lowest there, nor its charge the stable one. The cell has one defect for about 100 O, and a uniform background cancels any charge. Its O are matched to the perfect film's by the least movement, which also names any vacant site, and a distance from the defect is from the nearest of that site and its H. r²SCAN and LAK are meta-GGAs, and HSE06 is a screened hybrid. A shift is a core electron's binding energy, as XPS sees it, less its element's mean in the perfect cell. An initial-state shift has no hole, and is that of the depth of r²SCAN's 1s level, for the metals too. A shift with the hole comes from the cost in total energy of taking an electron from one atom's O 1s, In 3d, Ga 2p or Zn 2p shell and out of the cell, while the valence electrons relax, without spin, and the atoms and the other core electrons are held. That cost less the 1s level's depth is set against its mean over eight O, or two atoms of that metal, drawn at random from the perfect cell, and the difference is added to the initial-state shift. A defect's cell is aligned with the perfect one on the levels of the half of the atoms that lie furthest from the defect. The atoms described are any hydroxyl's O, the nearest metal to any H on metal and, where electrons are trapped, the nearby metal or pair of metals whose spheres gain most s electrons in r²SCAN. Beside an H, those must also match the metals that hold the electrons in our DFT code. If that leaves no O or no metal, the most changed one is added, which is that within 4 Å whose 1s level the defect moves most, up or down. In, Ga and Zn count as bonded to O within 2.65, 2.35 and 2.5 Å, and to H within 2.45, 2.2 and 2.25, and H to O within 1.3.", "film's_making": "The film is modelled by 7 cubic, periodic and stoichiometric cells of 162 atoms, with no surface and no hydrogen of their own. A learned potential cooled each from a melt, at 10 K/ps from 1,900 to 700 K, at no pressure. 1 more of this film's cells was dropped for beginning to crystallise. r²SCAN relaxed the cells to zero pressure, though a cube keeps a shear stress of about 1 GPa, and aged them: it put a vacancy (neutral, and +2) or a proton at each O, or a hydride beside each metal atom, relaxed, undid that and relaxed again, and kept any form that was over 0.04 eV lower with no O–O or metal–metal bond. A wider search can still find lower ones. A sputtered or ALD film isn't made so, and its structure may differ.", "known_errors": "An initial-state shift can have the wrong sign beside a defect: in our first 450 or so defects, r²SCAN's hole added 0.4 to 1.0 eV at a hydroxyl, and took 0.3 to 1.0 eV from a metal with trapped electrons, 0.2 ± 0.1 from a hydride's metal and 0.1 ± 0.2 from an O beside a vacancy. Beside a charged defect that was alone, with no free carriers, the shifts would be roughly 0.2 eV higher for each positive charge and lower for each negative one, which can be 100% of them, and that isn't added. The few drawn atoms leave the zero of the shifts with a hole unsure by about 0.04 eV, or 8% of a shift of 0.5 eV. In five defects' cells, a cutoff of 600 eV or four k-points moved r²SCAN's shifts by at most 0.01 eV, or 2% of their mean size. Between gases, such shifts were within about 5% of those of PySCF with all electrons, though each metal had only two or three gases. No larger cell was tried, and no second code has repeated a film.", "lab_check": "Against hydroxyls' measured O 1s shifts in eight crystalline hydroxides and oxyhydroxides, r²SCAN's were 14% (0.16 eV) off on average, mostly too small, which passes our bar of 25%. LAK's and HSE06's were 12% off. In amorphous InGaZnO₄, ZnGa₂O₄ and ZnAl₂O₄, seven separations of O 1s from a metal's line, less the same in that metal's own oxide, were 92% (0.23 eV) off in r²SCAN, which misses that bar, though the sources themselves scatter by 0.1 to 0.3 eV. The shifts of metal–metal bonds in GaSe and InSe had the right sign and were 33% too small, but are too few for a test. No shift at a vacancy or a hydride was checked.", "series": "XPS shifts: oxygen vacancies in amorphous In–Ga–Zn oxide (In:Ga:Zn = 5:1:6)", "cell": {"name": "cell 5, site 156", "atoms_with_no_defect": "In30 Ga6 Zn36 O90", "side_Å": 12.78, "film's_density_g/cm³": 6.14}, "charge": "0", "metals_about_the_vacant_site_in_the_perfect_film": "Zn4", "atoms_within_4_Å_of_the_defect_or_described_below,_by_their_numbers_in_this_cell,_xyz_in_Å": "the vacant site: 0.00 0.00 0.00; Zn 61: -0.37 -1.40 -0.46; Zn 71: -0.08 1.43 -0.62; Zn 45: -0.68 0.20 1.59; O 93: 0.09 -1.46 -2.42; O 113: 2.01 1.95 -0.86; Zn 59: -2.87 0.04 -0.66; O 126: -1.97 1.57 -1.59; O 131: 0.85 -2.88 -0.06; O 94: -2.26 -2.01 -0.14; O 100: -2.77 0.28 1.28; O 146: 2.93 -0.78 -0.51; O 118: -1.25 -1.39 2.61; Zn 43: 2.33 -2.04 0.90; In 18: 1.93 -0.39 -2.61; O 151: -0.09 1.35 3.05; O 75: -0.50 3.32 0.02; O 103: 1.83 -1.44 2.63; O 108: 0.57 1.05 -3.42; In 13: -1.22 0.02 -3.45; Zn 50: 3.60 0.99 -0.04; Zn 41: -2.49 3.07 -0.54", "about_this_form": ["In r²SCAN this form's highest filled level lies 0.3 to 0.7 eV under the conduction edge. "], "atoms": [{"line": "O 1s of atom 108", "is": "the most changed O within 4 Å", "neighbours_(and_how_many_O_each_metal_has)": "In at 2.06 Å (6 O), In at 2.08 Å (5 O), In at 2.14 Å (6 O)", "from_the_defect_Å": 3.62, "in_the_perfect_film": "In at 2.11 Å (5 O), In at 2.16 Å (5 O), In at 2.19 Å (6 O), Zn at 2.19 Å (5 O)", "moved_from_there_Å": 0.23, "initial-state_shift_in_r²SCAN_eV": -0.27, "of_which_the_change_from_the_perfect_film_eV": -0.58, "shift_with_the_hole_eV": {"r²SCAN": -0.31, "LAK": -0.31, "HSE06": -0.32}}, {"line": "Zn 2p of atom 71", "is": "a metal with a share of the trapped electrons", "neighbours": "O at 2.05, 2.13 and 2.17 Å; nearest metal Zn at 2.60 Å", "from_the_defect_Å": 1.56, "in_the_perfect_film": "O at 2.01, 2.06, 2.13, 2.14 and 2.19 Å; nearest metal Zn at 2.97 Å", "moved_from_there_Å": 0.57, "s_electrons_gained_in_r²SCAN": 0.1, "initial-state_shift_in_r²SCAN_eV": 0.95, "of_which_the_change_from_the_perfect_film_eV": 0.98, "shift_with_the_hole_eV": {"r²SCAN": 0.25, "LAK": 0.25, "HSE06": 0.23}}, {"line": "Zn 2p of atom 45", "is": "a metal with a share of the trapped electrons", "neighbours": "O at 1.95, 1.97 and 2.12 Å; nearest metal Zn at 2.60 Å", "from_the_defect_Å": 1.74, "in_the_perfect_film": "O at 1.93, 1.95, 1.98 and 2.03 Å; nearest metal Ga at 3.02 Å", "moved_from_there_Å": 0.23, "s_electrons_gained_in_r²SCAN": 0.06, "initial-state_shift_in_r²SCAN_eV": 0.54, "of_which_the_change_from_the_perfect_film_eV": 0.91, "shift_with_the_hole_eV": {"r²SCAN": -0.26, "LAK": -0.32, "HSE06": -0.31}}], "other_atoms_within_4_Å": {"columns": "the atom (and its neighbours), its distance from the defect in Å, its initial-state shift in r²SCAN, and the change in that from the perfect film, in eV", "rows": ["Zn 61 (3 O, was 4 O) 1.52 0.62 0.69", "O 93 (In2Zn2) 2.83 0.02 -0.01", "O 113 (In2Zn2) 2.93 0.12 0.20", "Zn 59 (5 O) 2.94 0.12 0.05", "O 126 (In2Zn3, was InZn3) 2.98 -0.17 0.09", "O 131 (InZn3) 3.00 0.03 0.17", "O 94 (In2Zn2) 3.03 0.04 -0.04", "O 100 (InZn3) 3.07 0.06 -0.06", "O 146 (InZn3) 3.07 0.22 0.00", "O 118 (In2Zn) 3.21 -0.51 0.09", "Zn 43 (4 O) 3.22 0.16 0.33", "In 18 (6 O) 3.27 0.51 0.07", "O 151 (GaZn2) 3.34 -0.05 -0.06", "O 75 (In2Zn2) 3.36 -0.14 0.03", "O 103 (In2Zn) 3.51 -0.08 -0.04", "In 13 (6 O, was 5 O) 3.66 -0.32 -0.17", "Zn 50 (4 O) 3.74 0.21 0.01", "Zn 41 (4 O) 4.00 0.26 0.11"]}, "initial-state_shifts_in_r²SCAN_of_the_cell's_89_O": {"mean_change_from_the_perfect_film_of_the_12_within_4_Å_eV": -0.02, "greatest_eV": {"here": 0.96, "at_the_same_sites_in_the_perfect_film": 0.97}, "number_over_+0.8_eV": {"here": 3, "at_the_same_sites_in_the_perfect_film": 3}}, "mean_seconds_for_one_hole_on_16_vCPUs,_with_the_last_two_starting_from_r²SCAN's_orbitals": {"the start in PBEsol": 245, "r²SCAN": 399, "LAK": 480, "HSE06": 2650}, "run_times": ["r²SCAN ground state, with core levels and field gradients, in VASP, 2 runs (161 to 162 atoms): 504 to 650 s each on 16 vCPUs (AMD EPYC, Intel Xeon).", "single points with a core hole in r²SCAN, then LAK, then HSE06, in VASP, 3 runs (161 atoms): 3,354 to 4,351 s each on 16 vCPUs (AMD EPYC, Intel Xeon).", "LAK ground state, with core levels and field gradients, in VASP (161 atoms): 783 s on 16 vCPUs (Intel Xeon).", "HSE06 ground state, with core levels and field gradients, in VASP (161 atoms): 4,291 s on 16 vCPUs (Intel Xeon)."]}